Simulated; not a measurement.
{"property": "how strain changes a hop's barrier", "host": "bixbyite Y2O3", "formula": "Y2O3", "defect": "an interstitial Sb", "symbol": "Sb_i", "method": "Plane-wave PAW DFT, in a supercell of 160 sites with one k-point away from Γ, Gaussian smearing of 0.01 eV and no symmetry, at 0 K and without vibrations, dispersion or spin–orbit coupling. The starts are the lowest form and the highest saddle of the lowest path for long-range travel that a search with elastic bands had found in r²SCAN, without strain and with an older build. r²SCAN relaxed the atoms to 0.005 eV/Å without strain, and to 0.01 at each strain of the series. The saddle, to twice those forces, came from a minimum-mode search that tested its curvature and order once but not its ends, and was mostly followed by relaxations across that mode and our own Newton steps along it. HSE06 and PBEsol each moved the atoms again, without strain. Each method has its own lattice and elastic constants, and its cutoff's middle is 570 eV in r²SCAN, 510 eV in HSE06 and 510 eV in PBEsol. Each relaxed cell was searched for lower electronic states. A strained one starts from the unstrained structure and magnetic order, so another form may come lower under strain. Dipoles come from the stress less the perfect supercell's, averaged over the defect's own symmetry. Charged formation energies have Kumagai and Oba's correction, with r²SCAN's static permittivity and its slope in the strain. Their dipoles take the band edge's own slope, in place of the program's estimated offset. A barrier is a plain difference of energies.", "known_error": "This kind missed its check against measurements. The main methods missed five measured migration volumes, all small, by 93% of their mean size on average. Only one was in a host with a gap, germanium, where r²SCAN has the right sign but over twice the size. No saddle's anisotropy was checked. A migration volume can depend on the supercell's size, mostly in oxides and Ge. In r²SCAN a larger supercell changed 13 of 77 migration volumes by over 10% and 0.5 Å³, with a median of 19% among those. Ten of them were among the 32 in oxides, and two among the five in Ge.", "definitions": "Strain and stress are positive in tension. The conventional cell's a lies along x and its b in the plane of x and y, and tensors are listed as xx, yy, zz, yz, xz and xy. The elastic dipole is minus the formation energy's slope in the strain, with the atoms' chemical potentials fixed. The relaxation volume is that energy's slope in the pressure, where 1 Å³ is 6.24 meV/GPa. It's the crystal's change of volume at a fixed number of sites. An atom's listed neighbours are only its nearest, and may leave out bonds that are over about a tenth longer. A charged defect's values depend on where its electrons go, and have the Fermi level tied to the valence band's top unless they name the conduction band. Where a strain splits either edge, dipoles and slopes take its mean. The barrier is the saddle's energy over the lowest form's, which needn't lie beside it, and leaves out the defect's formation. The migration dipole is the saddle's less the mean over the lowest form's orientations, and a positive migration volume means that pressure raises the barrier. Under biaxial strain the crystal is a film on the named plane with a free face, and under uniaxial stress a bar along the named direction with free sides, both by linear elasticity. Slopes are for the printed orientation under each equivalent plane or direction. The series takes at each sign the one that lowers the energy most, as if the defect could turn, and does so for the form and the saddle separately, so it gives the easiest copy of this hop, which needn't be enough for long-range travel. The barrier's slopes hold only while a strain splits the lowest form's orientations by less than kT.", "notes": ["Another saddle on the path lay within 0.15 eV of this one, and could become the highest under strain.", "This charge needn't be the stable one at a given Fermi level.", "At a biaxial strain of +2% in r²SCAN, the saddle may have changed its form, as an atom moved 0.52 Å and its energy is 24 meV higher than the stresses account for."], "host_crystal": {"space_group": "Ia-3", "a_b_c_Å": {"r²SCAN": [10.609, 10.609, 10.609], "HSE06": [10.587, 10.587, 10.587], "PBEsol": [10.544, 10.544, 10.544]}, "volume_per_atom_Å3": {"r²SCAN": 14.93, "HSE06": 14.83, "PBEsol": 14.65}, "bulk_modulus_GPa": {"r²SCAN": 149, "HSE06": 149, "PBEsol": 149}, "elastic_constants_in_r²SCAN_GPa": {"C11": 223, "C12": 112, "C44": 75}, "band_gap_eV": {"r²SCAN": 4.67, "HSE06": 5.69, "PBEsol": 4.12}, "gap_under_pressure_meV_per_GPa": {"r²SCAN": 27.2, "HSE06": 28.9, "PBEsol": 25.6}}, "lowest_form": {"charge": -1, "net_spin_μB": 0, "structure_in_r²SCAN": {"point_group_within_0.1_Å": "1", "in_words": "One Sb lies between the sites, with 1 O at 2.07 Å and 3 Y at 2.73 to 2.89 Å. One O lies between the sites, with 4 Y at 2.18 to 2.24 Å. A site of O, which in the perfect crystal has 4 neighbours at a mean 2.28 Å, is empty, with 1 Y at 2.41 Å, 1 Y at 2.59 Å and 2 Y at 2.74 to 2.85 Å from its middle. The host's other largest moves are Y by 0.69 Å, Y by 0.47 Å, O by 0.36 Å and O by 0.32 Å.", "nearest_atoms_Å": ["Sb 0.57 -1.37 -1.06", "O -0.30 2.09 1.76", "O 1.98 -2.77 -0.46", "Y -1.61 0.67 0.75", "Y 0.78 3.39 0.33", "Y -1.58 3.38 3.05", "Y 1.15 1.08 3.14", "Y -1.99 -1.83 -2.29", "O -0.38 -0.45 2.44", "O -0.74 1.97 -0.89", "Y 0.98 -1.85 1.59", "Y 0.73 1.20 -2.38"]}, "Bader_charges_and_volumes_in_r²SCAN": "Sb -0.61 e and 32.0 Å³; O -1.41 e and 12.8 Å³; the perfect host's O -1.47 e and 16.2 Å³; the perfect host's Y +2.21 e and 12.9 Å³", "elastic_dipole_eV": {"r²SCAN": [23.9, 22.8, 32.9, -5.7, 5.3, 7.2], "HSE06": [24.3, 23.3, 33.4, -5.5, 5.1, 7.3], "PBEsol": [23.0, 21.9, 30.9, -5.2, 4.9, 6.9]}, "relaxation_volume_Å3": {"r²SCAN": 28.6, "HSE06": 29.0, "PBEsol": 27.3}, "relaxation_volume_with_the_Fermi_level_at_the_conduction_band_Å3": {"r²SCAN": 24.2, "HSE06": 24.4, "PBEsol": 23.2}}, "saddle": {"charge": -1, "net_spin_μB": 0, "structure_in_r²SCAN": {"point_group_within_0.1_Å": "1", "in_words": "One Sb lies between the sites, with 1 O at 2.04 Å and 3 Y at 2.77 to 2.94 Å. One O lies between the sites, with 3 Y at 2.19 to 2.34 Å, 3 O at 2.52 to 2.56 Å and 1 Y at 2.80 Å. One O has 3 Y at 2.12 to 2.27 Å, 1 O at 2.52 Å and 1 Y at 2.55 Å, and lies 0.61 Å from a site of O, which in the perfect crystal has 4 neighbours at a mean 2.28 Å. A site of O, which in the perfect crystal has 4 neighbours at a mean 2.28 Å, is empty, with 2 Y at 2.34 to 2.40 Å, 1 Y at 2.60 Å and 1 Y at 2.81 Å from its middle. The host's other largest moves are O by 0.98 Å, Y by 0.76 Å, O by 0.41 Å and O by 0.36 Å.", "nearest_atoms_Å": ["Sb -1.55 -0.46 1.48", "O 0.48 -0.44 -1.58", "O 2.27 0.54 -0.10", "O -0.64 -2.28 1.55", "Y 2.85 1.98 1.34", "Y 1.16 -0.87 1.10", "Y 0.22 1.68 -1.10", "Y 2.65 -1.13 -1.59", "Y -0.22 -0.71 -3.80", "Y -2.69 -0.48 -1.48", "O -1.35 1.02 -2.55", "O 1.36 -2.16 -3.27", "Y -2.79 2.11 1.30", "O 1.54 -2.65 -0.25", "Y -2.79 -0.95 4.09"]}, "Bader_charges_and_volumes_in_r²SCAN": "Sb -0.63 e and 31.5 Å³; O -1.43 e and 14.1 Å³; O -1.43 e and 14.5 Å³", "elastic_dipole_eV": {"r²SCAN": [34.5, 22.4, 17.5, 7.2, 0.1, -7.0], "HSE06": [34.3, 22.1, 17.1, 6.7, -0.7, -6.4], "PBEsol": [33.0, 22.1, 17.3, 7.0, 0.5, -7.1]}, "relaxation_volume_Å3": {"r²SCAN": 26.7, "HSE06": 26.4, "PBEsol": 26.0}, "relaxation_volume_with_the_Fermi_level_at_the_conduction_band_Å3": {"r²SCAN": 22.3, "HSE06": 21.7, "PBEsol": 21.9}}, "hop": {"largest_moves_between_its_ends": "O by (2.3, 0.7, -2.4) Å, Sb by (-0.2, -1.8, -0.8) Å and Y by (0.6, -0.6, 0.9) Å", "barrier_eV": {"r²SCAN": 1.61, "HSE06": 1.64, "PBEsol": 1.57}, "migration_dipole_eV": {"r²SCAN": [7.9, -4.2, -9.1, 7.2, 0.1, -7.0], "HSE06": [7.3, -4.9, -9.8, 6.7, -0.7, -6.4], "PBEsol": [7.7, -3.2, -8.0, 7.0, 0.5, -7.1]}, "migration_volume_Å3": {"r²SCAN": -1.9, "HSE06": -2.7, "PBEsol": -1.2}, "slopes_of_the_barrier": {"meV_per_%_of_biaxial_strain": {"(0 0 1)": {"r²SCAN": -128, "HSE06": -120, "PBEsol": -127}, "(0 1 0)": {"r²SCAN": -30, "HSE06": -22, "PBEsol": -30}, "(1 0 0)": {"r²SCAN": 212, "HSE06": 218, "PBEsol": 191}}, "meV_per_%_of_strain_under_uniaxial_stress": {"[1 1 0]": {"r²SCAN": 32, "HSE06": 29, "PBEsol": 33}, "[1 -1 0]": {"r²SCAN": -136, "HSE06": -125, "PBEsol": -135}, "[1 0 -1]": {"r²SCAN": -12, "HSE06": -17, "PBEsol": -6}, "[1 0 1]": {"r²SCAN": -13, "HSE06": -1, "PBEsol": -19}, "[0 1 -1]": {"r²SCAN": 172, "HSE06": 168, "PBEsol": 161}, "[0 1 1]": {"r²SCAN": -2, "HSE06": 7, "PBEsol": -8}}}, "classical_rates_with_an_assumed_prefactor_of_1e13_per_s": {"at_400_°C": {"log10_of_hops_per_s": {"r²SCAN": 0.9, "HSE06": 0.8, "PBEsol": 1.2}, "factor_at_1_GPa_of_pressure": {"r²SCAN": 1.2, "HSE06": 1.3, "PBEsol": 1.1}, "range_of_the_methods_in_decades": 0.5}}}, "agreement_of_the_methods": "Each of the defect's volumes and slopes has 3 methods. Of the 13 that aren't close to zero, they agree on every sign, and their range is a median 8% of the largest size.", "series_in_r²SCAN": {"hydrostatic_pressure": {"volume_change_%": [-1.5, 0.0, 1.5], "pressure_GPa": [2.31, 0.0, -2.16], "lowest_form": {"mean_distance_from_Sb_to_its_1_nearest_O_Å": [2.065, 2.069, 2.073]}, "saddle": {"mean_distance_from_Sb_to_its_1_nearest_O_Å": [2.028, 2.036, 2.046]}, "barrier_eV": [1.588, 1.612, 1.646]}, "biaxial_strain_on_(0 0 1)_unless_another_is_named": {"strain_%": [-2.0, -1.0, 0.0, 1.0, 2.0], "stress_GPa": [-4.7, -2.29, 0.0, 2.16, 4.2], "volume_change_per_unit_strain": 0.99, "lowest_form": {"plane": ["(0 0 1)", "(0 0 1)", null, "(0 1 0)", "(0 1 0)"], "mean_distance_from_Sb_to_its_1_nearest_O_Å": [2.061, 2.064, 2.069, 2.071, 2.073]}, "saddle": {"plane": ["(1 0 0)", "(1 0 0)", null, "(0 0 1)", "(0 0 1)"], "mean_distance_from_Sb_to_its_1_nearest_O_Å": [2.021, 2.028, 2.036, 2.046, 2.066]}, "barrier_eV": [1.412, 1.519, 1.612, 1.55, 1.539]}, "uniaxial_stress_along_[1 1 0]_unless_another_is_named": {"strain_%": [-1.0, 0.0, 1.0], "stress_GPa": [-1.81, 0.0, 1.76], "volume_change_per_unit_strain": 0.4, "lowest_form": {"direction": ["[1 -1 0]", null, "[1 0 1]"], "mean_distance_from_Sb_to_its_1_nearest_O_Å": [2.064, 2.069, 2.074]}, "saddle": {"direction": ["[0 1 -1]", null, "[1 -1 0]"], "mean_distance_from_Sb_to_its_1_nearest_O_Å": [2.032, 2.036, 2.043]}, "barrier_eV": [1.574, 1.612, 1.574]}}, "run_times": ["r²SCAN relaxation and search for lower states of the perfect supercell, in the DFT code (160 atoms): 117 s on 16 vCPUs (AMD EPYC).", "r²SCAN relaxation and search for lower states, in the DFT code (161 atoms): 456 s on 16 vCPUs (Intel Xeon 6975P-C).", "r²SCAN relaxations and searches for lower states under strain of the perfect supercell, in the DFT code, 7 runs (160 atoms): 205 to 550 s each on 16 vCPUs (AMD EPYC).", "r²SCAN relaxations and searches for lower states under strain, in the DFT code (161 atoms): 3,820 s on 16 vCPUs (AMD EPYC 9755).", "r²SCAN saddle search and search for lower states, in the DFT code (161 atoms): 1,320 s on 16 vCPUs (AMD EPYC 9755).", "r²SCAN saddle searches and searches for lower states under strain, in the DFT code (161 atoms): 5,966 s on 16 vCPUs (AMD EPYC 9755).", "HSE06 relaxation and search for lower states of the perfect supercell, in the DFT code (160 atoms): 39 s on one H200.", "HSE06 relaxation and search for lower states, in the DFT code (161 atoms): 44 s on one H100.", "HSE06 saddle search and search for lower states, in the DFT code (161 atoms): 48 s on one H100.", "PBEsol relaxation and search for lower states of the perfect supercell, in the DFT code (160 atoms): 136 s on 8 vCPUs (AMD EPYC).", "PBEsol relaxation and search for lower states, in the DFT code (161 atoms): 224 s on 8 vCPUs (AMD EPYC 9755).", "PBEsol saddle search and search for lower states, in the DFT code (161 atoms): 359 s on 8 vCPUs (AMD EPYC 9755)."]}